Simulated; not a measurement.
{"formula": "FeCo7Ni4", "space_group": "P-1", "property": "magnetic ground state among collinear orders", "method": {"name": "r²SCAN", "program": "dft", "known_error": "On metals of V to Ni other than oxides and halides in our tests, it told rightly whether a magnet has a net moment or is an antiferromagnet in 82 of 96, made strong magnets' net moments 14% too large on average, and gave moments to 13 of 22 that have no magnetic order. Its competing phases and elements may have used any of our builds. Put on one zero, their energies agreed within 0.13 meV per atom in nine of ten, but about one magnetic run in fifty ended in another state."}, "notes": ["The moments are spins alone, and a site's is that within a sphere whose radius is about 0.4 of its atom's shortest bond.", "A label such as Co1 counts that element's sites, in the structure's order.", "Moments that are too large can reverse the polarisation's sign, as they do in iron.", "r²SCAN puts the magnetic metals Cr, Fe and Co too low in energy beside many of their compounds, so one that has been made can seem unstable, most of all where that element is among its competing phases.", "In our tests r²SCAN made most magnetic metals' net moments too large, a few by over half. A weak moment can be several times too large, and even a large one may not be real."], "caution": "Some of these results are doubtful; see the notes after them.", "structure": {"cell": {"a": 4.046, "b": 5.383, "c": 6.172, "alpha": 77.5, "beta": 85.52, "gamma": 89.97}, "sites": [["Fe", "1a", 0, 0, 0], ["Co", "1c", 0, 0.5, 0], ["Co", "2i", -0.0398, 0.6673, 0.3339], ["Co", "2i", 0.5003, 0.7526, 0.9948], ["Co", "2i", 0.46, 0.9126, 0.337], ["Ni", "2i", -0.0404, 0.1666, 0.3341], ["Ni", "2i", 0.5406, 0.5808, 0.6673]], "relaxed_in": "r²SCAN", "starting_structure": "a calculated one from the Alexandria database"}, "values": {"magnetic_order": "ferromagnetic", "kind_of_order_is_decided_in_this_method": true, "net_moment_μB_per_formula_unit": 18.94, "magnetisation_T": 1.69, "site_moments_μB": {"Fe": 2.96, "Co1": 2.07, "Co2": 2.01, "Co3": 2.02, "Co4": 2.05, "Ni1": 0.75, "Ni2": 0.74}, "spin_polarisation_at_fermi_level_percent": -62, "list_of_orders": [{"order": "parallel spins", "energy_meV_per_magnetic_atom": 0}, {"order": "spins opposed in none of the Co3–Co4 pairs at 2.41 Å, none of the Co2–Fe pairs at 2.41 Å, none of the Co1–Co2 pairs at 2.41 Å, none of the Co2–Co4 pairs at 2.42 Å and all of the Co4–Co4 pairs at 2.44 Å", "energy_meV_per_magnetic_atom": 80}, {"order": "spins opposed in none of the Co3–Co4 pairs at 2.41 Å, none of the Co2–Fe pairs at 2.41 Å, all of the Co1–Co2 pairs at 2.41 Å, none of the Co2–Co4 pairs at 2.42 Å and none of the Co4–Co4 pairs at 2.44 Å", "energy_meV_per_magnetic_atom": 89}, {"order": "Co opposed to Fe (spins opposed in none of the Co3–Co4 pairs at 2.41 Å, all of the Co2–Fe pairs at 2.41 Å, none of the Co1–Co2 pairs at 2.41 Å, none of the Co2–Co4 pairs at 2.42 Å and none of the Co4–Co4 pairs at 2.44 Å) (2.3 μB on Fe)", "energy_meV_per_magnetic_atom": 136}, {"order": "spins opposed in all of the Co3–Co4 pairs at 2.41 Å, none of the Co2–Fe pairs at 2.41 Å, none of the Co1–Co2 pairs at 2.41 Å, all of the Co2–Co4 pairs at 2.42 Å and none of the Co4–Co4 pairs at 2.44 Å", "energy_meV_per_magnetic_atom": 167}]}, "ground_state": {"method": "r²SCAN", "program": "dft", "energy_above_hull_meV_per_atom": 46}, "notes_on_the_results": {"notes": ["By their coarse meshes of k-points, the list's energies can be several meV off.", "The polarisation is averaged over about 0.1 eV, and is negative since it favours the minority spin.", "This is the lowest state found from 52 collinear starts. The list's distances and energies, per Fe or Co or Ni atom, are from rougher runs with fewer k-points, on the structure relaxed from parallel spins. With the two compared states relaxed and with the full k-points, the best other state lies 73 meV per Fe or Co or Ni atom higher. The list leaves out further states, from +152 up."]}}